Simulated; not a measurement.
{"formula": "Cs2Pb(NO3)2Cl2", "space_group": "I4_1/amd", "property": "lattice thermal conductivity", "of": {"temperature_K": 300}, "method": {"name": "the phonons' Boltzmann equation with three-phonon, four-phonon and isotope scattering, and wave-like tunnelling between branches, on forces from r²SCAN", "program": "The DFT code, phono3py 4.13 and FourPhonon 1.3, with our own scripts for the force constants", "known_error": "In our tests near 300 K, some in PBEsol, crystals that were too anharmonic for this method or had imaginary modes came out at 0.3 to 4 times the measured value."}, "notes": ["Wavevectors q are in the reciprocal axes of the conventional cell.", "The vibrations are calculated without spin–orbit coupling, which can shift them with such heavy atoms.", "The remaining notes are on the crystal's structure and ground state.", "The gap in r²SCAN is typically 20 to 30% too narrow, by our tests.", "With spin–orbit coupling a gap in r²SCAN is usually too narrow, so it needn't be nearer the real one than the gap without."], "caution": "Some of these results are doubtful; see the notes after them.", "structure": {"origin_choice": 2, "cell": {"a": 5.714, "c": 32.814}, "sites": [["Cs", "8e", 0, 0.25, 0.3019], ["Pb", "4a", 0, 0.75, 0.125], ["N", "8e", 0, 0.25, 0.7778], ["Cl", "8e", 0, 0.25, 0.1153], ["O", "8e", 0, 0.25, 0.0099], ["O", "16h", 0, 0.0598, 0.7974]], "relaxed_in": "r²SCAN", "starting_structure": "a measured one from the Crystallography Open Database"}, "values": {"conductivity_W_per_m_K": null}, "ground_state": {"method": "r²SCAN", "program": "dft", "energy_above_hull_meV_per_atom": 0, "magnetic_order": "none"}, "notes_on_the_results": {"notes": ["The conductivity isn't settled, since the calculation gives its phonons a mean width of 32.5% of their frequencies, counting none as over 100%, which is too wide for the method, whose limit is 8%. That width may be the method's error, since the crystal has stiff bonds, with phonons up to 1492 cm⁻¹, and where such bonds swing, as in a molecular ion, this method can overstate four-phonon scattering. Without four-phonon scattering, whose calculated rates are unsure once they are so high, the mean width would be 7.3%. The fitted force constants give no imaginary phonon.", "The solution itself came to 0.58 W/(m K), as a mean over directions. That and the figures below may be far off, and count as no values. In our tests, crystals that were too anharmonic mostly came out at 0.4 to 0.9 times their measured conductivities, but CuI at 4 times. The force constants were fitted to the forces in 54 randomly displaced supercells, with Born charges found by perturbation theory with r²SCAN.", "By direction, the solution came to 0.56 W/(m K) in the plane of a and b, and 0.62 along c.", "The heat capacity is 1.50 MJ/(m³ K). In displacements as large as classical thermal motion's, the cubic forces are 14% of the harmonic ones. The strongest bonds set that figure, which says little of a loosely held atom. Over all the modes, most of which carry little heat, the phonons' widths are on average 32.5% of their frequencies, and would be 7.3% without four-phonon scattering. Four-phonon collisions make 35% of the scattering of those that carry the heat.", "Half of the heat is carried by phonons below 40 cm⁻¹, and nine tenths below 174, in a spectrum that reaches 1492 and whose widest gap runs from 236 to 721. Half is carried by free paths of over 1.2 nm, in modes that hold 3.0% of the heat capacity. Half is carried by phonons that are faster than 1.3 km/s, and half by those that live longer than 1.1 ps. These medians follow whichever modes still carry the heat, so more scattering can raise them.", "By frequency, in steps of 20 cm⁻¹ from zero, the shares of the heat are 28, 22, 16, 12, 2, 1, 0, 8, 3 and 4%, with 5% above 200. By branch, counted from the lowest at each wavevector, the first 6 carry 18, 15, 4, 3, 3 and 5%, and the other 72 together 53%.", "These are the 8 modes with the largest shares of the heat on this mesh of 294 wavevectors, each with its number of equivalent wavevectors, its frequency, speed and lifetime, and their joint share: branch 1 at q = (1/7, 0, 1/3), ×8, 12 cm⁻¹, 1.3 km/s, 11 ps, 4.5%; branch 6 at q = (1/7, 0, 1/3), ×8, 29 cm⁻¹, 2.1 km/s, 3.8 ps, 3.9%; branch 2 at q = (1/7, 0, 1/3), ×8, 13 cm⁻¹, 1.5 km/s, 6.6 ps, 3.6%; branch 1 at q = (1/7, 0, 0), ×4, 11 cm⁻¹, 1.3 km/s, 12 ps, 2.9%; branch 2 at q = (1/7, 0, 0), ×4, 11 cm⁻¹, 1.3 km/s, 11 ps, 2.8%; branch 3 at q = (0, 0, 1/3), ×2, 9 cm⁻¹, 2.8 km/s, 15 ps, 2.2%; branch 1 at q = (1/7, 0, 2/3), ×8, 14 cm⁻¹, 1.3 km/s, 7.6 ps, 2.1%; branch 1 at q = (0, 0, 1/3), ×2, 5 cm⁻¹, 1.4 km/s, 45 ps, 1.6%. The modes nearest Γ also stand for the longer waves that the mesh misses, so their shares, and those of the lowest frequencies, depend on the mesh. The four-phonon rates are sampled at random, so the lifetime and share of a mode that is scattered mostly that way can be far off.", "It would be 26% higher without four-phonon scattering, the same with one isotope of each element, and the same by relaxation times. Tunnelling between modes gives 70% of it, or 0.41 W/(m K), which is left out of the shares of the heat above. Our own correction for the longest sound waves, which phono3py's mesh samples poorly, gives 2% of the conductivity. In grains of 100 nm, whose walls scatter every phonon, it is 0.57 W/(m K), or 98% as much. That includes 0.41 W/(m K) of tunnelling, which was calculated again with the walls' scattering added to the modes' widths. Of the heat in those grains, tunnelling aside, half is carried below 42 cm⁻¹ and nine tenths below 175, and the lowest three branches carry 34%. With tunnelling, the conductivity within such a grain is 0.55 W/(m K) along a, 0.55 along b and 0.62 along c. Tunnelling isn't calculated again for the mean values without four-phonon scattering and with one isotope of each element, but is held at 0.41 W/(m K).", "By the fitted force constants, the lowest optical mode at Γ is 24 cm⁻¹, moving the atoms mostly perpendicular to c, with 47% of its kinetic energy on Pb, 28% on Cs and 17% on Cl; and the lowest mode of the waves that double the cell, at the zone-boundary point q = (0, 0, 1), is 12 cm⁻¹, moving the atoms mostly perpendicular to c, with 36% of its kinetic energy on Cs, 35% on Pb, 14% on Cl and 12% on O. Under 40 cm⁻¹ the fit can be off by tens of cm⁻¹, and can hide a weak instability. A mode can be low because its atoms are heavy, so these shares needn't show which atom is held most loosely.", "At 300 K its phonons are strongly damped. Heat then also shifts their frequencies, which is left out, and can change the value by a third or more. The widths and the four-phonon share may be too high, and the conductivity too low, since the crystal has stiff bonds, with phonons up to 1492 cm⁻¹, and where such bonds swing, as in a molecular ion, this method can overstate four-phonon scattering.", "A separate calculation of its harmonic spectrum, by frozen waves, found no imaginary mode at its own wavevectors."]}, "run_times": {"this_property": ["Drawing of randomly displaced supercells: 3 s on 4 vCPUs (AMD EPYC).", "r²SCAN single point, 58 runs: from 8 s (78 atoms, 2 k-points) to 36 s (130 atoms, 2 k-points) on 16 vCPUs, summing to 16 min.", "r²SCAN DFPT permittivity and Born charges with their ground state (26 atoms, 25 k-points, 6×6×6 k-mesh for the density and further k-points of its own for the field's response): 60 s on 16 vCPUs (AMD EPYC).", "phono3py and FourPhonon, phonon Boltzmann transport with three-phonon scattering and randomly sampled four-phonon processes, after a fit of force constants to given forces (26 atoms, 294 three-phonon q-points): 6.3 min on 16 vCPUs (AMD EPYC).", "Together these used 6.2 vCPU-hours."]}}